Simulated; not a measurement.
{"formula": "Sr2Ni3Al9", "space_group": "C2/c", "property": "relaxed structure and formation energy", "method": {"name": "r²SCAN", "program": "dft", "known_error": "On alloys and other crystals with few anions or none in our tests, it missed measured formation enthalpies by 0.05 eV per atom and volumes by 1.5% on average. Its competing phases and elements may have used any of our builds. Put on one zero, their energies agreed within 0.13 meV per atom in nine of ten, but about one magnetic run in fifty ended in another state."}, "notes": ["A learned potential took the relaxation's first steps, and DFT finished it. No distortion of lower symmetry was looked for, except any that an order of spins or orbitals brings, so the crystal may be unstable against one.", "The hull is built from a list of measured and predicted phases of these elements, in the same method. Most of those were relaxed by a learned potential and then loosely by DFT, which in a few left the potential's cell as it was.", "In our tests the cohesive energies of 22 transition metals missed by 0.4 eV per atom on average, and a compound carries its elements' errors in proportion.", "The states at the Fermi level are averaged over about 0.1 eV.", "A label such as Ni1 counts that element's sites, in the structure's order.", "The formation energy is relative to fcc Sr (ferromagnetic in r²SCAN, unlike the real metal; the moments lower that metal by about 8 meV per Sr atom), ferromagnetic fcc Ni and fcc Al.", "Our list of phases has no other structure of this formula, so none was compared."], "structure": {"cell": {"a": 13.104, "b": 7.493, "c": 10.527, "beta": 114.75}, "sites": [["Sr", "8f", 0.1692, 0.0837, 0.2493], ["Ni", "4c", 0.25, 0.25, 0], ["Ni", "8f", 0.0842, 0.2469, 0.5007], ["Al", "4e", 0, 0.3738, 0.25], ["Al", "8f", 0.0611, 0.0851, 0.931], ["Al", "8f", 0.0961, 0.4157, 0.0402], ["Al", "8f", 0.1017, 0.3184, 0.7466], ["Al", "8f", 0.2252, 0.4191, 0.4343]], "relaxed_in": "r²SCAN", "before_relaxation": {"source": "a calculated one from the Alexandria database", "space_group": "C2/c", "cell": {"a": 13.168, "b": 7.544, "c": 10.597, "beta": 114.64}, "sites": [["Sr", "8f", 0.1687, 0.0835, 0.2496], ["Ni", "4c", 0.25, 0.25, 0], ["Ni", "8f", 0.084, 0.2474, 0.5005], ["Al", "4e", 0, 0.3741, 0.25], ["Al", "8f", 0.061, 0.0854, 0.9316], ["Al", "8f", 0.0974, 0.4159, 0.044], ["Al", "8f", 0.1022, 0.3173, 0.7471], ["Al", "8f", 0.2253, 0.4188, 0.4336]]}}, "values": {"formation_energy_eV_per_atom": -0.403, "energy_above_hull_meV_per_atom": 76, "cohesive_energy_eV_per_atom": 3.97, "band_gap_eV": 0.0, "states_at_fermi_level_per_eV_per_atom": 0.2, "unenhanced_sommerfeld_coefficient_mJ_per_K2_per_mol_of_atoms": 0.47, "density_g_per_cm3": 4.2, "volume_Å3_per_atom": 16.76, "magnetic_order": "none", "dimensions_of_bonding": 3, "is_polar": false, "nearest_neighbours_Å": {"Ni–Al": 2.55, "Sr–Al": 3.03}, "neighbours": {"Sr": "11 Al at 3.03 to 3.20 Å and 6 Ni at 3.43 to 3.49 Å", "Ni1 and Ni2": "8 Al at 2.55 to 2.61 Å and 4 Sr at 3.43 to 3.49 Å", "Al1": "2 Ni at 2.58 Å, 6 Al (2 at 2.67, 2 at 2.79 and 2 at 2.98 Å) and 2 Sr at 3.11 Å", "Al2 and Al5": "3 Ni at 2.56 to 2.61 Å, 5 Al at 2.69 to 2.87 Å and 3 Sr at 3.03 to 3.09 Å", "Al3": "3 Ni (2 at 2.55 and 1 at 2.56 Å), 8 Al at 2.62 to 3.21 Å and 2 Sr at 3.19 and 3.20 Å", "Al4": "2 Ni at 2.56 and 2.61 Å, 8 Al at 2.67 to 3.21 Å and 2 Sr at 3.07 and 3.14 Å [distorted icosahedron]"}, "lowest_mixture_of_other_formulas": [{"formula": "Ni2Al3", "space_group": "P-3m1", "share_of_atoms": 0.536, "formation_energy_eV_per_atom": -0.64, "structure_is_from": "the Materials Project"}, {"formula": "SrAl2", "space_group": "Imma", "share_of_atoms": 0.375, "formation_energy_eV_per_atom": -0.3, "structure_is_from": "the Materials Project"}, {"formula": "SrAl4", "space_group": "I4/mmm", "share_of_atoms": 0.089, "formation_energy_eV_per_atom": -0.26, "structure_is_from": "the Materials Project"}], "energy_above_that_mixture_meV_per_atom": 76}, "notes_on_the_results": {"notes": ["No lower state came from starting with parallel spins."]}, "run_times": {"relaxation_and_ground_state": ["The learned potential PET-OMat, first guess at the structure, which DFT may not use (28 atoms): 9 s on 4 vCPUs (AMD EPYC).", "r²SCAN single point (28 atoms, 18 k-points, spin-polarised): 57 s on 4 vCPUs (Intel Xeon).", "r²SCAN single point, 4 runs (28 atoms): from 22 s (192 k-points) to 40 s (72 k-points, spin-polarised, light settings) on 16 vCPUs (Intel Xeon), summing to 1.9 min.", "r²SCAN relaxation (28 atoms, 100 k-points, 5 steps): 32 s on 16 vCPUs (Intel Xeon).", "r²SCAN single point with band energies (28 atoms, 108 k-points, bands at 154 k-points): 67 s on 16 vCPUs (Intel Xeon).", "Together these used 61 vCPU-minutes."]}}